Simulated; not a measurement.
{"material": "amorphous SiO₂/largely crystalline HfO₂ with an oxide layer of 50% Al and 50% Dy", "family": "dipole layers between amorphous silica and largely crystalline hafnia", "design": {"dopant": "Al", "codopant": "Dy", "share": 50}, "added_cations_1e14_per_cm2": {"Al": 3.63, "Dy": 3.63}, "method": "Learned potentials made this structure. NEP89 quenched the two films, and PET-MAD relaxed them, and then, with every mass set to 25 u, melted the middle of the stack at 5000 K, held it at 3200 K for 4.5 ps, cooled it to 1400 K in 9 ps and then to 100 K, and relaxed it. r²SCAN in our DFT code at 500 eV (PAW, Γ point, dipole correction) then relaxed it for up to 12 steps, towards 0.12 eV/Å. Atoms tagged 0 stayed where the potentials put them, and those tagged 2 moved as one body. The undoped stacks' and crystalline oxides' values were calculated beforehand in our DFT code, with the same PAW files. A threshold shift is the vacuum step of a blank, which is the same stack with a layer of HfO₂, less this stack's. The learned potential is poor for open 4f shells, so it melted Y in place of Dy, and only the DFT relaxation tells the two apart. There Dy is trivalent, with its 4f electrons held in the core, so their levels are left out of the gap.", "check_against_measurements": "This method missed its check: for six elements, differences between mean shifts were 0.32 V off, where 0.25 was allowed and predicting no change gives 0.44. That supports a large change's direction, and not its size. The other quantities are unchecked. Measured with Al alone, in other stacks: +40 mV for each 10¹⁴/cm² (Suarez-Segovia et al., IEEE Electron Device Letters), and +0.12 V for 0.56 nm of its oxide (Zheng et al., IEEE Transactions on Electron Devices, 2022). Measured with Dy alone, in other stacks: about −0.25 V from a 1 nm cap, of which an unknown share reached the interface (Van Elshocht et al., Journal of Vacuum Science and Technology B 27, 209, 2009).", "limits": "There is no silicon channel, gate metal or fixed charge, and the layer was put at the interface by hand. The potentials have no explicit long-range electrostatics. PET-MAD's energies favour large dipoles more than r²SCAN's do, so it probably exaggerates differences between layers. The slab's free faces can set its gap. The melt's height is fixed by an assumed volume for each oxide, which the added thickness mostly repeats.", "note": "This is one small glass. Its step scatters from glass to glass by 0.6 to 1.2 V, depending on the layer, so only the mean of many is a prediction. A state's shares are as our DFT code divides it among the atoms, and another division would give other shares.", "caution": "Some of these results are doubtful; see the notes after them.", "zero_of_the_shifts": "The blank only adds HfO₂ to HfO₂, which should shift nothing, yet its vacuum step lies 0.26 ± 0.05 V from that of the stack with no layer, for an unknown cause. So the zero of these shifts is unsure by about that much, and those from the blank were mostly more negative than the measured ones. This layer's mean shift is negative from the blank and positive from the stack with no layer, so the calculation doesn't show which way it moves a threshold.", "threshold_shift_of_all_cells_V": {"mean": -0.203, "standard_error": 0.077, "cells": 127, "mean_from_the_stack_with_no_layer": 0.067}, "r2SCAN": {"vacuum_step_hafnia_less_silica_eV": -0.021, "slab_gap_eV": 3.723, "highest_filled_state_shares": {"O": 0.95, "Si": 0.0, "Hf": 0.05, "Al": 0.0, "Dy": 0.0}, "lowest_empty_state_shares": {"O": 0.66, "Si": 0.13, "Hf": 0.04, "Al": 0.02, "Dy": 0.14}, "threshold_shift_V": -1.572, "largest_force_left_eV_per_angstrom": 1.241, "dopants": {"Al": {"effective_coordination_number": 4.39, "oxygen_bond_angstrom": 1.816, "share_of_its_oxygens_on_Si": 0.38, "share_of_its_oxygens_on_Hf": 0.75}, "Dy": {"effective_coordination_number": 4.91, "oxygen_bond_angstrom": 2.247, "share_of_its_oxygens_on_Si": 0.55, "share_of_its_oxygens_on_Hf": 0.5}}, "Si_O_Si_bridges": 40, "oxygens_on_one_Si": 16, "O_O_bonds": 0}, "structure_from_the_learned_potentials": {"cell_angstrom": [10.5, 10.5, 29.0], "elements": "O O O Si O O Si O O Si Si Si O O Si Si O Si O Si O Si Si Si O O Si O Si O O O Si Si O O Si O O Si O O Si O O O O O O O O O O Si O Si Si O O Si O O O O O O O O Si O O O O O O O Hf Hf Hf Hf Hf Hf O Hf O Hf O O O O Hf O Hf O O O Hf O O Hf O O O O O O Hf Hf O O O O Hf Hf O O O O O O O O O O Hf O O O O O Hf Hf Hf Hf O Hf O Hf O O O O O Hf O O O Al O O Dy Al O Dy O O O O Al O Dy O Dy Al", "tags": "10010000100000111011110111110010001010000100001011110011000110000111010121122221211111121222112222112211111121212121211121222121221122221212122111111111111111111111", "positions_angstrom": [[2.234, 0.815, 15.568], [1.394, 6.51, 7.502], [8.62, 4.161, 5.245], [10.254, 7.186, 11.274], [8.257, 10.079, 8.785], [5.277, 7.773, 5.717], [3.845, 8.242, 6.285], [9.301, 0.424, 6.683], [4.784, 8.164, 10.503], [4.896, 7.31, 8.995], [1.675, 0.043, 8.871], [8.517, 4.153, 8.373], [9.757, 8.275, 7.416], [2.667, 0.768, 7.834], [7.342, 0.622, 9.681], [8.589, 8.276, 13.357], [7.227, 1.686, 13.502], [6.628, 7.547, 6.571], [4.28, 5.968, 9.625], [0.856, 0.269, 14.885], [4.094, 2.128, 10.032], [7.478, 0.31, 12.598], [4.367, 3.67, 6.288], [5.294, 9.598, 11.112], [8.384, 3.441, 15.042], [7.392, 7.233, 13.485], [8.947, 4.385, 11.358], [9.672, 5.784, 11.796], [2.022, 5.938, 6.12], [6.277, 7.185, 8.138], [6.024, 10.197, 9.838], [3.202, 4.806, 6.153], [3.911, 0.792, 6.823], [8.727, 9.536, 7.334], [6.677, 2.123, 9.414], [3.847, 7.892, 7.889], [3.014, 5.364, 18.773], [3.892, 2.138, 5.865], [4.679, 3.568, 7.877], [0.535, 7.675, 8.223], [0.061, 2.708, 6.414], [1.182, 7.493, 12.052], [7.195, 4.681, 5.915], [7.486, 8.92, 6.503], [1.434, 8.998, 8.467], [0.747, 5.16, 5.403], [3.985, 2.512, 16.232], [3.81, 9.864, 6.042], [0.067, 7.141, 9.696], [4.162, 0.026, 11.735], [8.369, 9.926, 13.669], [10.477, 1.521, 14.348], [7.202, 4.192, 7.453], [10.064, 4.243, 6.065], [7.709, 4.142, 12.429], [7.316, 3.35, 13.773], [5.148, 2.332, 8.806], [7.341, 6.294, 5.854], [0.371, 0.977, 8.669], [3.242, 1.206, 11.094], [2.138, 0.248, 10.37], [2.702, 7.331, 5.53], [9.688, 4.899, 7.516], [8.979, 2.593, 8.49], [5.714, 4.137, 5.437], [9.211, 8.31, 11.828], [9.796, 7.896, 14.376], [8.331, 4.694, 9.876], [9.943, 1.676, 7.538], [4.288, 5.516, 15.698], [5.21, 1.019, 7.819], [1.326, 9.721, 13.778], [10.08, 0.825, 23.755], [10.134, 4.546, 20.006], [1.262, 2.012, 17.709], [1.331, 3.218, 21.739], [3.083, 4.635, 22.22], [1.33, 1.972, 23.327], [8.336, 7.217, 23.33], [5.805, 6.382, 14.388], [6.582, 4.636, 22.22], [10.27, 7.932, 16.699], [4.882, 1.162, 18.365], [10.485, 0.472, 18.371], [3.104, 2.187, 19.833], [6.691, 0.339, 18.485], [5.912, 6.868, 18.838], [8.342, 8.466, 21.748], [8.413, 8.403, 17.155], [1.332, 5.746, 21.94], [10.083, 9.881, 22.233], [1.334, 8.467, 21.747], [1.385, 3.055, 19.649], [3.062, 6.972, 18.94], [10.086, 8.513, 23.709], [3.082, 8.515, 23.703], [8.332, 1.97, 23.325], [3.08, 3.268, 23.695], [5.972, 4.022, 14.363], [6.593, 7.594, 17.175], [10.081, 3.266, 23.7], [4.831, 0.497, 21.936], [6.624, 3.176, 17.759], [2.88, 4.664, 20.206], [6.429, 9.574, 20.044], [5.321, 9.17, 17.804], [4.842, 8.331, 19.653], [2.631, 5.514, 14.604], [4.834, 5.75, 21.932], [9.063, 4.079, 17.836], [6.579, 3.266, 23.691], [6.837, 1.747, 19.912], [3.08, 9.883, 22.229], [8.218, 3.241, 19.562], [3.087, 6.072, 23.748], [8.616, 0.857, 17.813], [8.334, 0.493, 21.941], [10.15, 1.95, 19.718], [1.61, 4.742, 18.107], [3.083, 9.382, 20.023], [3.081, 0.827, 23.751], [5.591, 7.948, 15.485], [1.33, 0.495, 21.942], [4.829, 3.223, 21.737], [6.581, 9.884, 22.228], [10.419, 9.743, 19.98], [6.583, 6.073, 23.747], [9.861, 5.928, 16.471], [8.338, 3.218, 21.739], [8.334, 5.746, 21.936], [5.343, 3.928, 16.512], [5.012, 2.846, 19.604], [4.83, 1.973, 23.321], [4.835, 7.219, 23.326], [10.082, 6.071, 23.752], [10.083, 4.633, 22.225], [6.605, 4.301, 20.132], [1.334, 7.218, 23.331], [6.985, 5.688, 16.205], [6.584, 8.515, 23.7], [6.482, 0.49, 16.248], [4.833, 8.472, 21.744], [6.579, 0.826, 23.749], [1.373, 8.344, 19.608], [6.353, 9.656, 12.35], [2.116, 4.98, 12.744], [10.279, 10.148, 16.0], [0.962, 8.065, 13.742], [9.993, 3.22, 11.526], [1.638, 7.155, 15.076], [8.458, 0.981, 15.588], [8.533, 4.762, 16.309], [8.051, 0.753, 11.162], [3.158, 6.353, 11.405], [2.624, 2.079, 12.235], [4.169, 6.526, 13.263], [4.286, 4.482, 18.203], [0.116, 7.032, 18.59], [2.199, 2.481, 16.267], [1.737, 3.792, 15.179], [0.991, 3.052, 13.036], [1.135, 9.212, 17.785], [4.374, 0.258, 16.471], [10.352, 5.298, 18.318]]}, "structure_after_r2SCAN": {"cell_angstrom": [10.5, 10.5, 29.0], "elements": "O O O Si O O Si O O Si Si Si O O Si Si O Si O Si O Si Si Si O O Si O Si O O O Si Si O O Si O O Si O O Si O O O O O O O O O O Si O Si Si O O Si O O O O O O O O Si O O O O O O O Hf Hf Hf Hf Hf Hf O Hf O Hf O O O O Hf O Hf O O O Hf O O Hf O O O O O O Hf Hf O O O O Hf Hf O O O O O O O O O O Hf O O O O O Hf Hf Hf Hf O Hf O Hf O O O O O Hf O O O Al O O Dy Al O Dy O O O O Al O Dy O Dy Al", "tags": "10010000100000111011110111110010001010000100001011110011000110000111010121122221211111121222112222112211111121212121211121222121221122221212122111111111111111111111", "positions_angstrom": [[2.771, 0.511, 15.423], [1.394, 6.51, 7.502], [8.62, 4.161, 5.245], [10.433, 7.102, 11.247], [8.257, 10.079, 8.785], [5.277, 7.773, 5.717], [3.845, 8.242, 6.285], [9.301, 0.424, 6.683], [4.865, 8.147, 10.519], [4.896, 7.31, 8.995], [1.675, 0.043, 8.871], [8.517, 4.153, 8.373], [9.757, 8.275, 7.416], [2.667, 0.768, 7.834], [7.365, 0.629, 9.696], [8.844, 8.227, 13.303], [7.545, 1.634, 13.534], [6.628, 7.547, 6.571], [4.317, 5.947, 9.59], [1.338, 0.027, 14.819], [4.107, 2.111, 10.034], [7.662, 0.262, 12.617], [4.367, 3.67, 6.288], [5.365, 9.59, 11.156], [9.067, 3.476, 14.63], [7.599, 7.235, 13.355], [9.161, 4.337, 11.249], [9.857, 5.712, 11.789], [2.022, 5.938, 6.12], [6.277, 7.185, 8.138], [6.052, 10.207, 9.868], [3.202, 4.806, 6.153], [3.911, 0.792, 6.823], [8.727, 9.536, 7.334], [6.682, 2.124, 9.41], [3.847, 7.892, 7.889], [3.779, 5.072, 18.659], [3.892, 2.138, 5.865], [4.679, 3.568, 7.877], [0.535, 7.675, 8.223], [0.061, 2.708, 6.414], [1.386, 7.336, 11.993], [7.195, 4.681, 5.915], [7.486, 8.92, 6.503], [1.434, 8.998, 8.467], [0.747, 5.16, 5.403], [4.553, 2.199, 15.98], [3.81, 9.864, 6.042], [0.121, 7.073, 9.66], [4.2, -0.001, 11.744], [8.627, 9.861, 13.584], [10.959, 1.302, 14.317], [7.202, 4.192, 7.453], [10.064, 4.243, 6.065], [7.9, 3.997, 12.214], [7.758, 3.299, 13.646], [5.148, 2.332, 8.806], [7.341, 6.294, 5.854], [0.371, 0.977, 8.669], [3.273, 1.173, 11.105], [2.175, 0.225, 10.358], [2.702, 7.331, 5.53], [9.688, 4.899, 7.516], [8.979, 2.593, 8.49], [5.714, 4.137, 5.437], [9.45, 8.268, 11.773], [10.024, 7.755, 14.315], [8.439, 4.752, 9.842], [9.943, 1.676, 7.538], [4.678, 5.295, 15.66], [5.21, 1.019, 7.819], [1.676, 9.458, 13.689], [10.887, 0.53, 23.65], [10.916, 4.238, 19.908], [1.977, 1.702, 17.628], [2.137, 2.923, 21.634], [3.89, 4.34, 22.115], [2.137, 1.677, 23.222], [9.143, 6.922, 23.225], [6.152, 6.306, 14.364], [7.389, 4.341, 22.115], [10.781, 7.653, 16.726], [5.735, 1.103, 18.06], [11.184, 0.175, 18.246], [3.883, 1.852, 19.748], [7.418, -0.004, 18.337], [6.656, 6.629, 18.694], [9.149, 8.171, 21.643], [8.984, 8.3, 17.276], [2.139, 5.45, 21.835], [10.89, 9.586, 22.128], [2.141, 8.172, 21.642], [2.188, 2.746, 19.539], [3.831, 6.677, 18.836], [10.893, 8.218, 23.604], [3.889, 8.22, 23.598], [9.138, 1.675, 23.22], [3.887, 2.973, 23.59], [6.411, 3.966, 14.237], [7.216, 7.415, 17.042], [10.888, 2.971, 23.595], [5.638, 0.202, 21.831], [7.648, 3.072, 16.686], [3.687, 4.352, 20.091], [7.166, 9.314, 19.954], [5.919, 8.976, 17.791], [5.58, 8.039, 19.586], [2.965, 5.332, 14.642], [5.64, 5.454, 21.827], [9.853, 3.658, 17.734], [7.386, 2.972, 23.586], [7.572, 1.499, 19.673], [3.887, 9.588, 22.124], [9.162, 2.81, 19.527], [3.894, 5.778, 23.643], [9.3, 0.751, 17.81], [9.141, 0.198, 21.836], [10.967, 1.621, 19.702], [2.364, 4.473, 17.996], [3.844, 9.1, 19.925], [3.888, 0.532, 23.646], [5.926, 7.846, 15.485], [2.136, 0.2, 21.837], [5.636, 2.928, 21.632], [7.388, 9.589, 22.124], [11.176, 9.46, 19.889], [7.39, 5.778, 23.642], [10.166, 5.717, 16.609], [9.144, 2.923, 21.634], [9.141, 5.451, 21.831], [5.792, 3.685, 16.246], [5.763, 2.563, 19.566], [5.637, 1.678, 23.216], [5.642, 6.924, 23.222], [10.889, 5.776, 23.648], [10.89, 4.338, 22.12], [7.442, 3.932, 19.91], [2.14, 6.923, 23.226], [7.451, 5.646, 16.006], [7.391, 8.22, 23.595], [7.213, 0.045, 16.135], [5.64, 8.177, 21.639], [7.386, 0.531, 23.644], [2.125, 8.078, 19.493], [6.432, 9.701, 12.397], [2.301, 4.896, 12.822], [10.792, 9.981, 16.001], [1.188, 7.843, 13.716], [10.243, 3.197, 11.35], [1.862, 6.949, 15.088], [9.011, 1.101, 15.616], [8.839, 4.367, 16.381], [8.13, 0.731, 11.142], [3.351, 6.245, 11.475], [2.651, 2.055, 12.237], [4.423, 6.372, 13.304], [5.08, 4.17, 18.108], [0.89, 6.723, 18.503], [2.782, 2.165, 16.103], [2.197, 3.549, 15.171], [1.047, 3.052, 13.082], [1.783, 8.94, 17.68], [5.086, -0.059, 16.299], [11.018, 4.989, 18.201]]}, "notes_on_the_results": {"known_limit": "Where our DFT code holds a lanthanide's 4f shell in the core, it uses pslibrary's PAW files with an added f projector. That projector was set by agreement with VASP, so a repeat in VASP isn't wholly independent. "}, "run_times": ["melt and quench of 2 cells with the learned potential PET-MAD, 64 runs (164 atoms): 2,225 to 6,183 s each on 4 vCPUs (AMD EPYC, Intel Xeon).", "r²SCAN relaxation in our DFT code, 128 runs (164 atoms): 113 to 864 s each on 16 vCPUs (AMD EPYC, Intel Xeon).", "HSE06 single point in our DFT code, 4 runs (164 atoms): 510 to 821 s each on 16 vCPUs (AMD EPYC, Intel Xeon)."]}